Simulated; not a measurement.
{"material": "Pm-3m ScRh₃(100) on Fm-3m TiN(100)", "family": "joints between two conductors", "design": {"substrate": "TiN", "film": "ScRh3", "fit": 1}, "method": "One abrupt interface between two stoichiometric slabs in vacuum, at 0 K, with the film strained to the substrate. Indices are on the axes of each space group's standard setting. Each crystal was relaxed beforehand in r²SCAN+rVV10 in VASP. The learned potential PET-MAD ranked its faces and endings, and with D3 chose the arrangement, and but for magnetic metals and some other magnets set the film's thinning and inner displacements and each slab's far face, which DFT holds as they are. r²SCAN+rVV10 in our DFT code (PAW, 480 eV, dipole correction) relaxed up to 6 Å on each side of the interface, and the same atoms of each slab alone, for up to three pairs of endings. The values are those of the pair with the highest work of separation less the cost of its two cuts, which is the potential's less what the bare slabs gain in DFT.", "check_against_measurements": {"summary": "The works were compared with published values for 30 pairs. The 6 pairs of solid elements, whose values rest on estimated surface energies, were 0.27 J/m² off (root mean square), but the 24 of a metal on a carbide, nitride or boride, mostly measured as liquid drops and then raised by 28% (the median by which the solid metals' calculated surface energies exceed their liquids' measured surface tensions), were 1.3 J/m² too high on average, and their differences hardly beat predicting none (1.15 against 1.26 J/m²). The work functions of 41 faces, nearly all of elements, were 0.31 eV off, and 0.11 eV too low on average. Works between other compounds, and the distance, are unchecked. About a fifth of the library was added after this comparison: most of its magnets, ordered alloys and semimetals, every crystal of over 24 atoms, and those with Pr, Nd or a noble gas.", "properties": {"work of separation": {"bar": "missed, with an error in a change of 1.18 J/m², against a bar of 0.45 and 1.44 for predicting no change", "least_change_taken_as_resolved": "1.45 J/m²"}, "contact potential": {"bar": "missed, with an error in a change of 0.41 eV, against a bar of 0.30 and 0.82 for predicting no change", "least_change_taken_as_resolved": "0.45 eV"}}}, "warnings": ["Nothing tests how far the two crystals would react in time, or whether this interface could be grown. Other faces, endings or oxygen contents can give very different values."], "substrate": {"formula": "TiN", "space_group": "Fm-3m", "lattice_lengths_A": [4.233, 4.233, 4.233], "face": "(100)", "cells_in_the_ending": 1, "outer_planes_before_relaxing": "TiN, TiN at 2.1 Å", "on_the_relaxed_bare_face": "each element's outermost atom lies at a depth of 0.0 Å for N and 0.2 Å for Ti", "bare_work_function_eV": 2.81}, "film": {"formula": "ScRh3", "space_group": "Pm-3m", "lattice_lengths_A": [3.891, 3.891, 3.891], "face": "(100)", "cells_in_the_ending": 1, "outer_planes_before_relaxing": "Rh₂, ScRh at 1.9 Å", "on_the_relaxed_bare_face": "each element's outermost atom lies at a depth of 0.0 Å for Rh and 1.9 Å for Sc", "note": "The lattice lengths are the unstrained crystal's, and the bare levels the strained film's.", "bare_work_function_eV": 5.0}, "fit": "5 cells of ScRh₃(100) on 8 of TiN(100), with [02-1] along [001], in 71.7 Å² and 156 atoms; the film is strained by −2.7% and −2.7% in the plane and +3.1% along its normal", "values": {"work_of_separation_J_per_m2": 2.88, "shortest_distance_across_A": 2.23, "contact_potential_eV": 2.2}, "standard_errors": {}, "definitions": {"work_of_separation_J_per_m2": "The energy to part the interface into two relaxed slabs, with the film still strained.", "shortest_distance_across_A": "The shortest distance between an atom of the substrate and one of the film.", "contact_potential_eV": "The film's work function less the substrate's, on the bare faces that join."}, "search": ["the learned potential PET-MAD, with D3's dispersion, relaxed 32 placings of 2 pairs of endings, and has a work of separation of 2.94 J/m² for this one", "TiN ends, before relaxing and in one cell of its face, in TiN, TiN at 2.1 Å", "ScRh₃ ends, before relaxing and in one cell of its face, in Rh₂, ScRh at 1.9 Å"], "other_endings": ["in the same DFT with ScRh₃ ending in ScRh, Rh₂ at 1.9 Å, which ranks 0.67 J/m² behind: contact potential +1.66 eV and work of separation 2.21 J/m², with a bare work function of 4.47 eV for ScRh₃ and Rh–N nearest across (its joined cell's furthest atom, of Rh, moved 0.37 Å)"], "bonding": "shortest distance across 2.23 Å (Rh–N, the film's atom first); contacts within 1.17 times their covalent radii and 0.7 Å of both atoms' shortest: Rh–N 11.2 per nm² at 2.23–2.30 Å, Rh–Ti 25.1 per nm² at 2.46–2.78 Å", "structure": {"cell_A": [[5.986, 5.986, 0.0], [-5.986, 5.986, 0.0], [0.0, 0.0, 35.84]], "symbols": "Ti N Ti N Ti N Ti N Ti N Ti N Ti N Ti N Ti N Ti N Ti N Ti N Ti N Ti N Ti N Ti N Ti N Ti N Ti N Ti N Ti N Ti N Ti N Ti N Ti N Ti N Ti N Ti N Ti N Ti N Ti N Ti N Ti N Ti N Ti N Ti N Ti N Ti N Ti N Ti N Ti N Ti N Ti N Ti N Ti N Ti N Ti N Ti N Sc Rh Rh Rh Sc Rh Rh Rh Sc Rh Rh Rh Sc Rh Rh Rh Sc Rh Rh Rh Sc Rh Rh Rh Sc Rh Rh Rh Sc Rh Rh Rh Sc Rh Rh Rh Sc Rh Rh Rh Sc Rh Rh Rh Sc Rh Rh Rh Sc Rh Rh Rh Sc Rh Rh Rh Sc Rh Rh Rh", "substrate_atoms": 96, "positions_from_the_learned_potential_A": [[-1.5, 4.49, 6.73], [-2.99, 2.99, 6.55], [2.99, 8.98, 8.73], [-1.5, 4.49, 8.71], [-1.5, 4.49, 10.81], [2.99, 8.98, 10.84], [2.99, 8.98, 12.94], [-1.5, 4.49, 12.93], [-1.5, 4.49, 15.03], [2.99, 8.98, 15.08], [-2.99, 2.99, 17.24], [-1.5, 4.5, 17.12], [-1.5, 7.48, 6.73], [-2.99, 5.99, 6.55], [-3.0, 5.98, 8.73], [-1.5, 7.48, 8.71], [-1.5, 7.48, 10.81], [-2.99, 5.98, 10.84], [-2.99, 5.99, 12.95], [-1.5, 7.48, 12.93], [-1.5, 7.49, 15.03], [-2.99, 5.99, 15.06], [-3.0, 5.99, 17.13], [-1.48, 7.49, 17.14], [-4.49, 7.48, 6.73], [-5.98, 5.99, 6.55], [5.98, 5.98, 8.73], [-4.49, 7.48, 8.71], [1.49, 1.5, 10.81], [-0.0, 11.97, 10.84], [5.98, 5.99, 12.94], [-4.49, 7.48, 12.93], [-4.48, 7.48, 15.03], [0.0, 11.97, 15.07], [5.98, 5.99, 17.21], [-4.48, 7.46, 17.14], [1.5, 4.49, 6.73], [0.0, 2.99, 6.55], [-0.0, 2.99, 8.73], [1.5, 4.49, 8.71], [1.49, 4.49, 10.81], [-0.0, 2.99, 10.84], [0.0, 2.99, 12.95], [1.5, 4.49, 12.93], [1.5, 4.48, 15.04], [0.0, 2.99, 15.06], [0.0, 3.0, 17.13], [1.48, 4.48, 17.13], [1.5, 7.48, 6.73], [0.0, 5.99, 6.55], [-0.0, 5.98, 8.73], [1.5, 7.48, 8.71], [1.49, 7.48, 10.81], [-0.0, 5.98, 10.84], [-0.0, 5.99, 12.94], [1.5, 7.48, 12.93], [1.5, 7.48, 15.02], [0.0, 5.98, 15.07], [-0.0, 5.99, 17.2], [1.5, 7.47, 17.13], [1.5, 10.47, 6.73], [0.0, 8.98, 6.55], [-0.0, 8.98, 8.73], [1.5, 10.47, 8.71], [1.49, 10.47, 10.81], [-0.0, 8.98, 10.84], [-0.01, 8.98, 12.95], [1.5, 10.47, 12.93], [1.49, 10.47, 15.02], [-0.0, 8.98, 15.06], [0.0, 8.97, 17.13], [1.48, 10.47, 17.12], [-1.5, 10.47, 6.73], [-2.99, 8.98, 6.55], [2.99, 2.99, 8.73], [-1.5, 10.47, 8.71], [4.49, 4.49, 10.81], [-2.99, 8.98, 10.84], [2.99, 2.99, 12.95], [-1.5, 10.47, 12.93], [4.48, 4.49, 15.03], [-2.99, 8.98, 15.11], [-2.99, 8.98, 17.36], [4.48, 4.51, 17.13], [4.49, 7.48, 6.73], [2.99, 5.99, 6.55], [2.99, 5.98, 8.73], [4.49, 7.48, 8.71], [4.49, 7.48, 10.81], [2.99, 5.98, 10.84], [2.99, 5.98, 12.95], [4.49, 7.48, 12.93], [-1.49, 1.5, 15.02], [2.99, 5.98, 15.06], [3.0, 5.99, 17.13], [-1.48, 1.5, 17.13], [-4.18, 5.39, 29.29], [-2.98, 3.0, 29.27], [-2.39, 4.79, 27.31], [1.2, 9.58, 27.31], [-4.19, 5.39, 25.31], [-2.99, 3.0, 25.32], [-2.39, 4.79, 23.33], [1.2, 9.58, 23.33], [-4.15, 5.37, 21.4], [-2.99, 3.0, 21.25], [-2.19, 4.72, 19.19], [1.27, 9.78, 19.19], [-0.59, 4.2, 29.29], [0.61, 1.8, 29.27], [1.2, 3.59, 27.31], [-1.19, 2.4, 27.31], [-0.6, 4.2, 25.31], [0.6, 1.8, 25.32], [1.21, 3.61, 23.31], [-1.19, 2.4, 23.33], [-0.62, 4.16, 21.4], [0.59, 1.86, 21.3], [1.17, 3.61, 19.27], [-1.27, 2.19, 19.19], [0.6, 7.79, 29.29], [1.8, 5.39, 29.27], [2.4, 7.19, 27.31], [0.01, 5.99, 27.31], [0.6, 7.79, 25.31], [1.8, 5.39, 25.32], [2.4, 7.18, 23.33], [0.01, 5.99, 23.31], [0.62, 7.83, 21.4], [1.86, 5.4, 21.3], [2.19, 7.26, 19.19], [0.0, 5.99, 19.55], [4.2, 6.59, 29.29], [-0.59, 10.18, 29.27], [-5.98, 5.99, 27.31], [3.6, 4.79, 27.31], [4.19, 6.59, 25.31], [-0.59, 10.18, 25.32], [-5.98, 5.99, 23.31], [3.61, 4.78, 23.31], [4.16, 6.61, 21.4], [-0.58, 10.12, 21.3], [-5.98, 5.99, 19.55], [3.61, 4.82, 19.27], [-2.99, 8.98, 29.29], [-1.79, 6.59, 29.27], [-1.19, 8.38, 27.31], [-3.59, 7.19, 27.31], [3.0, 3.0, 25.31], [-1.79, 6.59, 25.32], [-1.21, 8.37, 23.31], [-3.6, 7.2, 23.31], [3.0, 3.0, 21.3], [-1.85, 6.58, 21.3], [-1.16, 8.37, 19.27], [-3.6, 7.16, 19.27]], "relaxed_positions_A": [[-1.5, 4.49, 6.73], [-2.99, 2.99, 6.55], [2.99, 8.98, 8.73], [-1.5, 4.49, 8.71], [-1.5, 4.49, 10.81], [2.99, 8.98, 10.84], [2.99, 8.98, 12.96], [-1.49, 4.49, 12.93], [-1.5, 4.49, 15.04], [2.99, 8.98, 15.11], [-2.99, 2.99, 17.24], [-1.5, 4.5, 17.16], [-1.5, 7.48, 6.73], [-2.99, 5.99, 6.55], [-3.0, 5.98, 8.73], [-1.5, 7.48, 8.71], [-1.5, 7.48, 10.81], [-2.99, 5.98, 10.84], [-2.99, 5.98, 12.96], [-1.5, 7.48, 12.93], [-1.51, 7.5, 15.04], [-2.99, 5.99, 15.09], [-2.99, 5.98, 17.19], [-1.48, 7.49, 17.16], [-4.49, 7.48, 6.73], [-5.98, 5.99, 6.55], [5.98, 5.98, 8.73], [-4.49, 7.48, 8.71], [1.49, 1.5, 10.81], [-0.0, 11.97, 10.84], [5.98, 5.99, 12.96], [-4.49, 7.48, 12.93], [-4.47, 7.49, 15.04], [-0.0, 11.97, 15.08], [5.98, 5.99, 17.19], [-4.48, 7.46, 17.16], [1.5, 4.49, 6.73], [0.0, 2.99, 6.55], [-0.0, 2.99, 8.73], [1.5, 4.49, 8.71], [1.49, 4.49, 10.81], [-0.0, 2.99, 10.84], [-0.01, 2.99, 12.96], [1.49, 4.49, 12.93], [1.5, 4.47, 15.04], [-0.0, 2.99, 15.09], [-0.0, 2.99, 17.19], [1.47, 4.48, 17.16], [1.5, 7.48, 6.73], [0.0, 5.99, 6.55], [-0.0, 5.98, 8.73], [1.5, 7.48, 8.71], [1.49, 7.48, 10.81], [-0.0, 5.98, 10.84], [-0.0, 5.99, 12.96], [1.49, 7.48, 12.93], [1.5, 7.48, 15.04], [-0.0, 5.99, 15.08], [-0.0, 5.99, 17.19], [1.5, 7.47, 17.16], [1.5, 10.47, 6.73], [0.0, 8.98, 6.55], [-0.0, 8.98, 8.73], [1.5, 10.47, 8.71], [1.49, 10.47, 10.81], [-0.0, 8.98, 10.84], [0.0, 8.98, 12.96], [1.49, 10.48, 12.93], [1.49, 10.47, 15.04], [-0.0, 8.98, 15.09], [0.0, 8.98, 17.19], [1.48, 10.47, 17.16], [-1.5, 10.47, 6.73], [-2.99, 8.98, 6.55], [2.99, 2.99, 8.73], [-1.5, 10.47, 8.71], [4.49, 4.49, 10.81], [-2.99, 8.98, 10.84], [2.99, 2.99, 12.95], [-1.5, 10.48, 12.93], [4.47, 4.48, 15.04], [-2.99, 8.98, 15.13], [-2.99, 8.98, 17.34], [4.48, 4.51, 17.16], [4.49, 7.48, 6.73], [2.99, 5.99, 6.55], [2.99, 5.98, 8.73], [4.49, 7.48, 8.71], [4.49, 7.48, 10.81], [2.99, 5.98, 10.84], [2.99, 5.99, 12.96], [4.49, 7.48, 12.93], [-1.5, 1.5, 15.04], [2.99, 5.99, 15.09], [2.98, 5.99, 17.19], [-1.48, 1.5, 17.16], [-4.19, 5.39, 29.37], [-2.99, 3.0, 29.34], [-2.39, 4.79, 27.38], [1.2, 9.58, 27.38], [-4.19, 5.39, 25.38], [-2.99, 3.0, 25.4], [-2.4, 4.79, 23.4], [1.2, 9.58, 23.41], [-4.14, 5.37, 21.45], [-2.99, 3.0, 21.34], [-2.2, 4.73, 19.26], [1.26, 9.77, 19.26], [-0.59, 4.19, 29.37], [0.6, 1.8, 29.34], [1.2, 3.59, 27.38], [-1.19, 2.4, 27.38], [-0.6, 4.19, 25.38], [0.6, 1.8, 25.4], [1.21, 3.6, 23.39], [-1.19, 2.4, 23.4], [-0.62, 4.15, 21.45], [0.6, 1.85, 21.38], [1.18, 3.67, 19.29], [-1.25, 2.2, 19.26], [0.6, 7.78, 29.37], [1.8, 5.39, 29.34], [2.4, 7.18, 27.38], [0.0, 5.99, 27.38], [0.6, 7.79, 25.38], [1.8, 5.39, 25.4], [2.4, 7.18, 23.41], [0.0, 5.99, 23.38], [0.62, 7.83, 21.45], [1.85, 5.39, 21.38], [2.2, 7.24, 19.26], [0.0, 5.99, 19.65], [4.19, 6.59, 29.37], [-0.59, 10.18, 29.34], [-5.98, 5.99, 27.38], [3.59, 4.79, 27.38], [4.19, 6.59, 25.38], [-0.6, 10.18, 25.4], [-5.98, 5.99, 23.38], [3.6, 4.78, 23.39], [4.14, 6.61, 21.45], [-0.6, 10.13, 21.38], [-5.98, 5.99, 19.65], [3.67, 4.81, 19.29], [-2.99, 8.98, 29.37], [-1.79, 6.59, 29.34], [-1.19, 8.38, 27.38], [-3.59, 7.19, 27.38], [2.99, 3.0, 25.38], [-1.79, 6.59, 25.4], [-1.21, 8.38, 23.39], [-3.6, 7.2, 23.39], [2.99, 3.0, 21.32], [-1.85, 6.59, 21.38], [-1.17, 8.31, 19.29], [-3.66, 7.16, 19.29]], "largest_force_eV_per_A": 0.038}, "run_times": ["structure search with the learned potential PET-MAD and D3 (156 atoms): 209 s on 16 vCPUs (AMD EPYC).", "r²SCAN+rVV10 relaxation of a slab in our DFT code, 5 runs (60 to 156 atoms): 61 to 550 s each on 16 vCPUs (AMD EPYC, Intel Xeon).", "r²SCAN+rVV10 single point of a slab in our DFT code, 5 runs (60 to 156 atoms): 29 to 570 s each on 16 vCPUs (AMD EPYC, Intel Xeon)."]}